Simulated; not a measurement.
{"formula": "LiY6In5", "space_group": "Cmmm", "property": "optical response and colour of a metal", "method": {"name": "r²SCAN", "program": "dft", "known_error": "In our tests on 21 metals, its reflectance near 633 nm missed the measured one by 4 percentage points in the median, but by 19 to 28 in copper, TiN and AuAl₂, and in an earlier test by 38 in VN."}, "notes": ["The spectrum is that of independent particles, without local fields or spin–orbit coupling. The free electrons' damping isn't calculated, but taken as 0.1 eV. The transitions between bands are smeared by 0.1 eV, and their lifetimes, which would smooth peaks and dips, are left out.", "A reflectance is a flat surface's at normal incidence, and the colour is that of its mirror reflection in daylight. They and ε are means over polarisations. The film is free-standing and has that mean ε, and the sunlight is AM1.5G. The sphere is far smaller than the wavelength, and a value for a range is a mean over photon energy.", "The lowest plasmon is taken as the first energy at which ε₁ rises through zero with an ε₂ under 2, or under 5 if that zero is sharp. The strongest peak of energy loss can lie far higher. Over 8 eV ε₁ often grazes zero, so the plasmon can be many eV wide, and another zero could have counted. Its energy hasn't been tested against measurement."], "values": {"unscreened_plasma_energy_of_free_electrons_eV": 2.17, "least_unscreened_plasma_energy_over_polarisations_eV": 1.99, "polarisation_of_plasmon_and_onset": "along c", "lowest_plasmon_eV": 12.31, "interband_onset_eV": null, "reflectance_percent": {"450 nm": 54, "550 nm": 57, "633 nm": 56, "650 nm": 56}, "permittivity_at_633_nm": {"ε1": -0.03, "ε2": 24}, "interband_ε2": {"0.5 eV": 26, "0.75 eV": 18, "1 eV": 24, "1.25 eV": 35, "1.5 eV": 33, "2 eV": 23, "3 eV": 12, "5 eV": 5.4}, "plasmonic_quality_−ε1/ε2_at_633_nm": 0.0, "colour_CIELAB": {"L*": 80, "a*": -1, "b*": 2, "C*": 2}, "sunlight_absorbed_by_an_opaque_piece_percent": 44, "daylight_through_a_10_nm_film_percent": 21, "width_of_hyperbolic_range_eV": 0.0, "absorption_of_a_small_sphere_in_water_um2_per_um3": {"400 to 700 nm": 16, "700 to 1350 nm": 3.7}, "mean_interband_ε2_from_800_to_2500_nm": 27}, "structure": {"cell": {"a": 5.305, "b": 15.983, "c": 7.445}, "sites": [["Li", "2a", 0, 0, 0], ["Y", "4l", 0, 0.5, 0.2533], ["Y", "8n", 0, 0.1682, 0.2467], ["In", "2d", 0, 0, 0.5], ["In", "4i", 0, 0.3428, 0], ["In", "4j", 0, 0.3337, 0.5]], "relaxed_in": "r²SCAN", "starting_structure": "a calculated one from the Alexandria database"}, "ground_state": {"method": "r²SCAN", "program": "dft", "energy_above_hull_meV_per_atom": 15, "magnetic_order": "none"}, "notes_on_the_results": {"notes": ["The free electrons' plasma energy is 2.17 eV (2.0 along a, 2.1 along b and 2.4 along c). The plasmon is given for light polarised along c, where the crystal conducts best. That polarisation's ε₁ first rises through zero at 0.38 eV, but with an ε₂ of 28 that is too damped to count as a plasmon. The lowest zero that is sharp, or has little loss, is the plasmon at 12.31 eV.", "Up to 8 eV, the mean ε₂ of the transitions between bands has a local peak of 38 at 1.4 eV. For light polarised along c, the ε₂ of the transitions between bands is already over 1 at 0.3 eV, the lowest energy that is looked at, so no onset is given. A clear window, in which it stays under 1 just above the plasmon, is looked for only where the plasmon lies under 5 eV.", "At 633 nm, by axis, ε is 1.7 + 22i along a, 0.03 + 24i along b and −1.8 + 24i along c. Depending on the polarisation, it reflects 54% along a, 57% along b and 58% along c, a contrast of 4 points.", "The absorption of a small sphere of it in water has no strong, clear peak between 0.5 and 5 eV, but rises to 86 μm² per μm³ by 5 eV. The sphere's plasmon needs ε₁ near −3.5 and a small ε₂.", "From 1.80 eV to 2.08 eV, ε₁ is negative for one polarisation and positive for another, and that is the widest of several such stretches. But to count as hyperbolic it has to be larger in size than ε₂ in both, and no such range is 0.05 eV wide. Within that stretch it comes nearest at 1.96 eV, where ε is 1.7 + 22i along a, 0.01 + 24i along b and −1.8 + 24i along c."]}, "run_times": {"this_property": ["r²SCAN single point with independent-particle optics (12 atoms, 192 k-points, 96-point k-mesh for the optics, 186 bands, k·p interpolation between the k-points): 3.4 min on 4 vCPUs (Intel Xeon)."]}}